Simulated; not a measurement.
{"material": "amorphous SiO₂/largely crystalline HfO₂ with an oxide layer of 50% Rb and 50% Tb", "family": "dipole layers between amorphous silica and largely crystalline hafnia", "design": {"dopant": "Rb", "codopant": "Tb", "share": 50}, "added_cations_1e14_per_cm2": {"Rb": 3.63, "Tb": 3.63}, "method": "Learned potentials made this structure. NEP89 quenched the two films, and PET-MAD relaxed them, and then, with every mass set to 25 u, melted the middle of the stack at 5000 K, held it at 3200 K for 4.5 ps, cooled it to 1400 K in 9 ps and then to 100 K, and relaxed it. r²SCAN in our DFT code at 500 eV (PAW, Γ point, dipole correction) then relaxed it for up to 12 steps, towards 0.12 eV/Å. Atoms tagged 0 stayed where the potentials put them, and those tagged 2 moved as one body. The undoped stacks' and crystalline oxides' values were calculated beforehand in our DFT code, with the same PAW files. A threshold shift is the vacuum step of a blank, which is the same stack with a layer of HfO₂, less this stack's. The learned potential is poor for open 4f shells, so it melted Y in place of Tb, and only the DFT relaxation tells the two apart. There Tb is trivalent, with its 4f electrons held in the core, so their levels are left out of the gap.", "check_against_measurements": "This method missed its check: for six elements, differences between mean shifts were 0.32 V off, where 0.25 was allowed and predicting no change gives 0.44. That supports a large change's direction, and not its size. The other quantities are unchecked. No measured shift was compared for Rb. No measured shift was compared for Tb.", "limits": "There is no silicon channel, gate metal or fixed charge, and the layer was put at the interface by hand. The potentials have no explicit long-range electrostatics. PET-MAD's energies favour large dipoles more than r²SCAN's do, so it probably exaggerates differences between layers. The slab's free faces can set its gap. The melt's height is fixed by an assumed volume for each oxide, which the added thickness mostly repeats.", "note": "This is one small glass. Its step scatters from glass to glass by 0.6 to 1.2 V, depending on the layer, so only the mean of many is a prediction. A state's shares are as our DFT code divides it among the atoms, and another division would give other shares.", "caution": "Some of these results are doubtful; see the notes after them.", "zero_of_the_shifts": "The blank only adds HfO₂ to HfO₂, which should shift nothing, yet its vacuum step lies 0.26 ± 0.05 V from that of the stack with no layer, for an unknown cause. So the zero of these shifts is unsure by about that much, and those from the blank were mostly more negative than the measured ones.", "threshold_shift_of_all_cells_V": {"mean": -1.155, "standard_error": 0.095, "cells": 125, "mean_from_the_stack_with_no_layer": -0.887}, "r2SCAN": {"vacuum_step_hafnia_less_silica_eV": -0.331, "slab_gap_eV": 3.928, "highest_filled_state_shares": {"O": 0.96, "Si": 0.0, "Hf": 0.04, "Tb": 0.0, "Rb": 0.0}, "lowest_empty_state_shares": {"O": 0.58, "Si": 0.11, "Hf": 0.02, "Tb": 0.2, "Rb": 0.1}, "threshold_shift_V": -1.613, "largest_force_left_eV_per_angstrom": 0.107, "dopants": {"Rb": {"effective_coordination_number": 6.64, "oxygen_bond_angstrom": 2.914, "share_of_its_oxygens_on_Si": 0.56, "share_of_its_oxygens_on_Hf": 0.52}, "Tb": {"effective_coordination_number": 4.5, "oxygen_bond_angstrom": 2.236, "share_of_its_oxygens_on_Si": 0.5, "share_of_its_oxygens_on_Hf": 0.5}}, "Si_O_Si_bridges": 43, "oxygens_on_one_Si": 10, "O_O_bonds": 0}, "structure_from_the_learned_potentials": {"cell_angstrom": [10.5, 10.5, 29.0], "elements": "O O O O O Si Si O Si Si Si Si O O O O O O Si O O O Si O Si Si O Si Si O O O O O O Si O O O O Si O O O O Si Si Si O O O Si Si Si O O O O O O O Si O O O Si O O Si Si O O Hf Hf O Hf Hf O Hf O O O O O Hf O O O O Hf O O Hf Hf Hf Hf Hf O Hf O O Hf Hf O O O O O O O O Hf O O Hf O Hf O O O O O Hf O O Hf O O O O O Hf O O O O Hf O Hf O O O Hf O Tb Tb Tb O Rb O Rb O Rb Rb O Tb O O O O", "tags": "1110001010101101001111000100110001011100111010110101001111011100011100002121211222111211111221211111222121112222222222212111111221222111211212221111111111111111", "positions_angstrom": [[7.483, 0.689, 9.662], [1.023, 7.864, 9.407], [7.79, 8.48, 14.818], [3.056, 2.138, 5.125], [9.836, 2.84, 7.417], [6.588, 8.017, 8.374], [7.143, 7.483, 13.649], [6.633, 6.939, 7.17], [2.623, 8.222, 9.129], [5.746, 5.693, 6.682], [5.977, 3.703, 11.134], [9.728, 3.36, 5.863], [9.5, 9.816, 10.436], [6.38, 0.233, 15.006], [7.892, 8.933, 8.22], [2.354, 2.541, 11.361], [4.562, 0.267, 6.292], [6.863, 2.815, 7.358], [7.579, 6.572, 10.76], [10.441, 1.478, 11.865], [7.11, 2.613, 11.551], [6.512, 7.384, 9.853], [1.737, 2.535, 5.958], [1.404, 1.349, 7.034], [3.181, 6.99, 6.538], [0.127, 6.494, 9.664], [0.522, 5.616, 8.367], [4.098, 9.515, 7.159], [9.597, 10.493, 11.978], [8.702, 10.368, 16.462], [2.936, 9.624, 8.31], [5.341, 8.984, 8.048], [10.031, 4.957, 5.988], [1.684, 7.754, 12.465], [1.696, 6.51, 6.136], [1.274, 1.424, 10.891], [3.07, 9.843, 13.14], [1.742, 10.371, 11.05], [3.284, 7.019, 8.172], [5.412, 4.876, 8.043], [7.3, 9.711, 15.867], [0.705, 1.765, 9.446], [6.839, 5.11, 11.056], [1.871, 3.975, 6.727], [4.715, 3.63, 12.164], [6.883, 3.196, 5.763], [1.397, 6.143, 12.439], [3.086, 3.564, 12.454], [3.531, 8.483, 6.036], [2.689, 5.141, 12.328], [0.426, 2.668, 5.002], [2.43, 9.085, 11.847], [5.512, 3.273, 8.158], [0.095, 1.511, 7.99], [8.986, 6.534, 9.892], [7.883, 7.355, 12.16], [0.583, 5.806, 11.06], [0.6, 5.725, 13.773], [6.562, 4.777, 5.633], [5.528, 0.489, 11.472], [8.023, 0.334, 12.265], [8.593, 10.148, 9.071], [9.449, 0.382, 7.892], [4.343, 6.039, 5.958], [8.344, 2.953, 5.155], [6.986, 1.019, 11.176], [5.442, 3.061, 9.739], [3.289, 8.397, 10.616], [0.892, 5.282, 6.828], [4.426, 1.811, 5.916], [4.299, 2.592, 7.339], [5.72, 2.302, 5.068], [7.403, 1.705, 23.567], [0.399, 2.764, 19.826], [2.15, 0.561, 23.987], [0.442, 8.215, 19.876], [3.902, 1.712, 23.567], [5.434, 9.29, 20.222], [9.263, 0.112, 18.687], [2.147, 5.815, 23.995], [0.399, 2.965, 21.988], [9.15, 8.255, 23.936], [7.548, 3.555, 18.14], [10.449, 1.606, 18.021], [3.864, 2.58, 19.856], [5.654, 0.561, 23.99], [2.123, 5.703, 16.717], [5.608, 1.522, 20.124], [2.179, 4.03, 20.367], [7.378, 2.533, 19.914], [9.294, 9.384, 20.269], [0.397, 5.49, 22.18], [3.898, 6.965, 23.565], [2.209, 0.187, 18.039], [9.15, 9.623, 22.458], [5.707, 5.127, 18.465], [9.158, 5.178, 18.464], [9.138, 4.168, 20.257], [7.338, 5.001, 15.888], [5.46, 4.993, 16.49], [9.148, 5.813, 23.998], [0.399, 1.708, 23.568], [5.651, 9.626, 22.462], [7.393, 0.904, 18.468], [5.65, 5.817, 23.994], [0.513, 9.468, 18.242], [10.032, 6.858, 18.792], [2.049, 6.887, 19.821], [7.402, 0.24, 22.17], [5.649, 3.003, 23.942], [9.151, 3.0, 23.95], [2.149, 9.629, 22.458], [2.146, 8.256, 23.93], [0.399, 8.216, 21.978], [7.4, 6.962, 23.567], [0.399, 0.243, 22.172], [9.149, 4.372, 22.475], [7.409, 2.963, 21.989], [5.646, 8.257, 23.936], [3.671, 9.244, 18.176], [3.9, 8.217, 21.978], [0.574, 4.204, 18.371], [2.358, 5.294, 18.628], [2.157, 9.414, 20.338], [3.894, 3.939, 18.384], [5.557, 10.438, 18.614], [2.085, 0.357, 16.097], [7.404, 8.212, 21.98], [3.899, 5.489, 22.182], [10.367, 9.89, 13.238], [3.903, 0.243, 22.174], [5.65, 4.377, 22.472], [2.152, 3.002, 23.942], [7.415, 6.085, 17.868], [9.197, 1.576, 20.177], [10.498, 2.443, 15.041], [0.398, 6.964, 23.564], [9.377, 4.786, 16.41], [3.741, 8.148, 19.888], [9.148, 0.556, 23.988], [5.784, 4.104, 20.26], [7.402, 5.489, 22.181], [2.147, 4.376, 22.471], [3.902, 2.965, 21.985], [5.242, 10.049, 13.303], [8.813, 2.174, 16.354], [0.916, 4.43, 15.484], [4.37, 6.52, 18.847], [4.12, 7.5, 15.93], [7.318, 5.995, 14.222], [9.109, 3.91, 12.76], [4.072, 1.242, 18.154], [4.679, 2.512, 15.766], [0.013, 8.114, 15.64], [5.642, 7.988, 13.438], [1.308, 0.949, 14.214], [6.384, 9.248, 17.13], [2.058, 1.576, 19.635], [7.394, 3.212, 15.187], [2.599, 2.969, 13.89]]}, "structure_after_r2SCAN": {"cell_angstrom": [10.5, 10.5, 29.0], "elements": "O O O O O Si Si O Si Si Si Si O O O O O O Si O O O Si O Si Si O Si Si O O O O O O Si O O O O Si O O O O Si Si Si O O O Si Si Si O O O O O O O Si O O O Si O O Si Si O O Hf Hf O Hf Hf O Hf O O O O O Hf O O O O Hf O O Hf Hf Hf Hf Hf O Hf O O Hf Hf O O O O O O O O Hf O O Hf O Hf O O O O O Hf O O Hf O O O O O Hf O O O O Hf O Hf O O O Hf O Tb Tb Tb O Rb O Rb O Rb Rb O Tb O O O O", "tags": "1110001010101101001111000100110001011100111010110101001111011100011100002121211222111211111221211111222121112222222222212111111221222111211212221111111111111111", "positions_angstrom": [[7.508, 0.646, 9.68], [1.029, 7.861, 9.407], [7.96, 8.009, 14.627], [3.056, 2.138, 5.125], [9.836, 2.84, 7.417], [6.588, 8.017, 8.374], [7.211, 7.109, 13.481], [6.633, 6.939, 7.17], [2.625, 8.209, 9.115], [5.746, 5.693, 6.682], [6.006, 3.609, 11.106], [9.728, 3.36, 5.863], [9.536, 9.729, 10.376], [6.757, -0.108, 15.01], [7.892, 8.933, 8.22], [2.464, 2.367, 11.273], [4.562, 0.267, 6.292], [6.863, 2.815, 7.358], [7.603, 6.454, 10.632], [10.536, 1.307, 11.846], [7.135, 2.527, 11.53], [6.513, 7.348, 9.836], [1.737, 2.535, 5.958], [1.404, 1.349, 7.034], [3.181, 6.99, 6.538], [0.119, 6.497, 9.641], [0.522, 5.616, 8.367], [4.098, 9.515, 7.159], [9.664, 10.348, 11.927], [8.946, 9.697, 16.333], [2.936, 9.624, 8.31], [5.341, 8.984, 8.048], [10.031, 4.957, 5.988], [1.817, 7.567, 12.458], [1.696, 6.51, 6.136], [1.354, 1.27, 10.857], [3.227, 9.641, 13.089], [1.828, 10.222, 11.049], [3.284, 7.019, 8.172], [5.412, 4.876, 8.043], [7.519, 9.15, 15.75], [0.724, 1.68, 9.448], [6.87, 4.998, 10.912], [1.871, 3.975, 6.727], [4.767, 3.527, 12.158], [6.883, 3.196, 5.763], [1.44, 5.973, 12.377], [3.133, 3.405, 12.378], [3.531, 8.483, 6.036], [2.698, 4.957, 12.135], [0.426, 2.668, 5.002], [2.53, 8.914, 11.826], [5.512, 3.273, 8.158], [0.095, 1.511, 7.99], [8.975, 6.493, 9.727], [8.013, 7.13, 12.045], [0.523, 5.79, 11.037], [0.696, 5.467, 13.7], [6.562, 4.777, 5.633], [5.605, 0.352, 11.538], [8.114, 0.248, 12.253], [8.61, 10.124, 9.06], [9.449, 0.382, 7.892], [4.343, 6.039, 5.958], [8.344, 2.953, 5.155], [7.036, 0.93, 11.208], [5.436, 2.989, 9.72], [3.359, 8.277, 10.565], [0.892, 5.282, 6.828], [4.426, 1.811, 5.916], [4.299, 2.592, 7.339], [5.72, 2.302, 5.068], [7.547, 0.958, 23.29], [0.52, 2.118, 19.52], [2.294, -0.185, 23.709], [0.582, 7.547, 19.608], [4.046, 0.965, 23.289], [5.59, 8.568, 19.957], [9.434, -0.53, 18.453], [2.291, 5.069, 23.717], [0.543, 2.218, 21.71], [9.294, 7.508, 23.658], [7.679, 2.888, 17.85], [10.546, 1.013, 17.78], [4.022, 1.896, 19.588], [5.798, -0.185, 23.712], [2.31, 5.174, 16.516], [5.76, 0.811, 19.88], [2.32, 3.333, 20.075], [7.524, 1.841, 19.647], [9.434, 8.688, 20.0], [0.541, 4.744, 21.902], [4.041, 6.219, 23.287], [2.386, -0.477, 17.84], [9.294, 8.876, 22.18], [5.846, 4.438, 18.216], [9.277, 4.562, 18.2], [9.284, 3.479, 19.962], [7.431, 4.532, 15.61], [5.573, 4.421, 16.238], [9.291, 5.067, 23.72], [0.543, 0.961, 23.29], [5.795, 8.88, 22.184], [7.54, 0.25, 18.203], [5.793, 5.071, 23.716], [0.683, 8.837, 17.999], [10.138, 6.234, 18.511], [2.178, 6.214, 19.55], [7.546, -0.507, 21.892], [5.793, 2.257, 23.664], [9.294, 2.253, 23.672], [2.293, 8.882, 22.18], [2.29, 7.51, 23.653], [0.543, 7.47, 21.7], [7.544, 6.216, 23.289], [0.543, -0.503, 21.894], [9.293, 3.626, 22.197], [7.553, 2.216, 21.711], [5.79, 7.511, 23.659], [3.838, 8.564, 17.91], [4.044, 7.471, 21.701], [0.71, 3.594, 18.043], [2.527, 4.633, 18.384], [2.314, 8.727, 20.056], [4.043, 3.246, 18.092], [5.709, 9.759, 18.392], [2.233, -0.149, 15.913], [7.548, 7.465, 21.702], [4.043, 4.743, 21.904], [10.434, 9.634, 13.118], [4.047, -0.503, 21.896], [5.794, 3.631, 22.194], [2.295, 2.256, 23.664], [7.509, 5.452, 17.669], [9.339, 0.897, 19.948], [10.536, 1.972, 14.926], [0.542, 6.218, 23.286], [9.439, 4.355, 16.138], [3.886, 7.454, 19.625], [9.292, -0.19, 23.71], [5.909, 3.374, 19.985], [7.546, 4.743, 21.903], [2.291, 3.629, 22.193], [4.045, 2.218, 21.707], [5.41, 9.804, 13.346], [8.744, 1.546, 16.098], [0.986, 3.971, 15.341], [4.509, 5.807, 18.637], [4.278, 6.864, 15.672], [7.266, 5.583, 13.958], [9.24, 3.729, 12.609], [4.244, 0.572, 17.906], [4.74, 2.022, 15.567], [0.25, 7.701, 15.401], [5.745, 7.72, 13.269], [1.426, 0.598, 14.1], [6.527, 8.579, 16.886], [2.197, 0.904, 19.371], [7.501, 2.781, 14.854], [2.621, 2.799, 13.798]]}, "notes_on_the_results": {"known_limit": "Where our DFT code holds a lanthanide's 4f shell in the core, it uses pslibrary's PAW files with an added f projector. That projector was set by agreement with VASP, so a repeat in VASP isn't wholly independent. "}, "run_times": ["melt and quench of 2 cells with the learned potential PET-MAD, 64 runs (160 atoms): 2,003 to 4,885 s each on 4 vCPUs (AMD EPYC, Intel Xeon).", "r²SCAN relaxation in our DFT code, 125 runs (160 atoms): 117 to 984 s each on 16 vCPUs (AMD EPYC, Intel Xeon).", "HSE06 single point in our DFT code, 4 runs (160 atoms): 508 to 634 s each on 16 vCPUs (AMD EPYC)."]}